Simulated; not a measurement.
{"formula": "Mn2OCl2", "space_group": "Fddd", "property": "band gap", "method": {"name": "HSE06, without phonons or spin–orbit coupling", "program": "dft", "known_error": "We have no test on such magnets, and in our tests on 44 magnetic insulators of 3d metals HSE06 missed the measured gap by 0.7 eV on average."}, "notes": ["Excitations within a partly filled d shell can absorb light far below this gap.", "Coordinates of k are in the reciprocal axes of the conventional cell.", "The remaining notes are on the crystal's structure and ground state.", "r²SCAN+U can choose the wrong magnetic order, or give one to a crystal that really has none."], "structure": {"origin_choice": 2, "cell": {"a": 6.385, "b": 10.309, "c": 11.116}, "sites": [["Mn", "16c", 0, 0, 0], ["O", "8a", 0.125, 0.125, 0.125], ["Cl", "16f", 0.125, 0.445, 0.125]], "relaxed_in": "r²SCAN+U (U = 1.7 eV on Mn)", "starting_structure": "a calculated one from the Alexandria database"}, "values": {"band_gap_eV": 3.63, "gap_type": "indirect", "valence_top_at": "zone-boundary point k = (0, 1, 0)", "conduction_bottom_at": "Γ", "least_direct_gap_eV": 3.95, "least_direct_gap_at": "zone-boundary point k = (0, 1, 0)", "sizes_of_the_largest_moments_within_atomic_spheres_μB": {"Mn": 4.1}}, "ground_state": {"method": "r²SCAN+U", "program": "dft", "energy_above_hull_meV_per_atom": 59, "band_gap_eV": 2.9, "magnetic_order": "antiferromagnetic"}, "run_times": {"this_property": ["HSE06 single point with band energies (10 atoms, 45 k-points, bands at 2 k-points, spin-polarised): 40 s on 16 vCPUs (Intel Xeon)."]}}